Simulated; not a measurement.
{"step": "N2H4* → NH2NH* + H*", "covered_by": "(Cp)*, 3 in the cell, or 1.9 a nm²", "abbreviations": {"Cp": "cyclopentadienyl, C5H5"}, "face": "Ir(111)", "about": "Part of a network of reactions for the thermal atomic layer deposition of Ir on itself. The slab was cut from the crystal at rev-vdW-DF2's lattice (a = 3.859 Å), and is 11.1 Å thick, with its lowest 67% of atoms held. In rev-vdW-DF2's tests of this slab with Cl, CO and an adatom, a finer k-mesh than the energies' moved an energy of adsorption by up to 0.02 eV (1.0%), a wider cell (where the site was the same) by 0.05 eV (2.3%), and more held layers by 0.06 eV (2.9%), where the percentages are of those energies' mean size.", "method": "Plane-wave PAW DFT in our DFT code. rev-vdW-DF2 made the structures and vibrations, from starts that learned potentials proposed, and r²SCAN+rVV10, optB88-vdW and RPBE are single points on those structures. optB88-vdW is close kin to rev-vdW-DF2, so their agreement shows little. RPBE has no dispersion, so it binds large fragments too weakly, to the slab and to each other. A star marks what is adsorbed. Energies are electronic, with no zero-point energy unless they say so. PET-MAD ran with D3 dispersion. The slab is Ir150, with its lowest 100 atoms held, in a cell of 1.61 nm² by 27.5 Å, with a dipole correction. Its k-mesh is 2×2 shifted for structures and 3×3 shifted for energies, which are extrapolated from a Gaussian smearing of 0.2 eV. Each energy had a search for lower electronic states. rev-vdW-DF2's also tested for a magnet, and the other methods have spin only where it found one. In a bond or a structure the slab's atoms are marked (s) and the layer's (l), and z is from the slab's highest atom under the layer alone. Atoms count as bonded within 1.22 times the sum of their covalent radii plus 0.1 Å, and hollows of different stacking aren't told apart. Wavenumbers are with the slab held still, so by the reduced mass the stretch of a bond to one of its atoms is too low, by up to about half where that atom is much the lighter. The layer is held still too, so the stretch of a heavy atom's bond to one of its light atoms can be several times too low. The layer's copies are spectators, and whatever the equation names is added to them. Every structure has that same count, which stay whole on the slab but are arranged anew, and its energy is taken against the layer alone, as its own search arranged it, which needn't be the lowest way. What is added can squeeze the spectators into the rest of a small cell, which can cost more than on a wide face at this coverage. Only a metal atom that is added, bare or in a complex, may bond to spectators, and not if one of its ligands is their like. Any other bond to one counts as another species, and so as another step. Whether such a layer would form, or last at a process's temperature, isn't tested here. Each reactant and product is at its lowest found, in a cell of its own with the whole layer.", "the_layer_alone_in_rev-vdW-DF2": {"copies_by_their_bonds": {"C to 1 Ir (×5)": 3}}, "search": "The learned potential PET-MAD began 18 scans and 40 guesses with the bonds half made, tried tops in 64 further arrangements of the spectators, and refined the lowest. DFT tried 3 of its lowest paths, and a lower one may exist. Moves between sites, of the spectators too, are taken to be faster than the step.", "known_errors": ["Against 15 barriers of small molecules on Ru, Rh, Ir and NiAl, derived from measurements (three are those of functionals that match molecular beams, one of them RPBE), the mean absolute error was 0.41 eV (46% of the mean size) in rev-vdW-DF2, 0.50 (55%) in r²SCAN+rVV10, 0.35 (39%) in optB88-vdW and 0.16 (18%) in RPBE. On average rev-vdW-DF2 put the 7 from the gas 0.56 eV (77%) too low, the 5 splittings on the surface 0.29 eV (31%) too low and the 3 recombinations 0.28 eV (22%) too high. In rev-vdW-DF2, 29 differences between them of over 0.2 eV (0.87 on average) were 58% off, and 86% had the right sign. So rev-vdW-DF2 missed our pass mark (0.2 eV and 25%, with differences under 50% off and 85% right in sign). RPBE met it. Trends between faces are barely tested. No measured case had a halogen, a precursor or a large ligand, or was on Mo or a silicide.", "That check is of clean faces. Among spectators only two values were checked, water's binding among O on Ru and CO's barrier to burning among O on Rh (with 0.44 of a layer, against the measured 0.5), and the mean absolute error was 0.18 eV (20% of the mean size) in rev-vdW-DF2, 0.33 (37%) in r²SCAN+rVV10, 0.18 (21%) in optB88-vdW and 0.27 (30%) in RPBE. These are too few for a pass.", "A lower arrangement may exist. A fragment that is no step's reactant has seldom had such a start.", "Of 161 random states and tops on covered faces, a search twice as long from another seed found one lower by over 0.1 eV for 29 (18%), by 1.12 eV at most, and only a higher one for 25. It found one for 1 of the 2 that had none.", "In 14 random cases with no spin in the narrower cells, VASP's r²SCAN+rVV10 gave the saddles' heights over their two ends within 0.008 eV of this program's on average (1.0% of their mean size), and 0.04 eV at worst."], "outcome": "The top is a saddle that was converged on DFT's forces, with a negative curvature along its mode. DFT relaxations from its two sides gave the structures before and after it. Those could stop at 0.05 eV/Å, so either may be a shelf and no true minimum.", "top_above_the_reactants_eV": {"covered": {"rev-vdW-DF2": 0.8, "r²SCAN+rVV10": 0.8, "optB88-vdW": 0.88, "RPBE": 1.05, "range": "0.25 eV, 28% of their mean size (0.08 eV without RPBE)"}, "clean": {"rev-vdW-DF2": 0.69, "r²SCAN+rVV10": 0.74, "optB88-vdW": 0.71, "RPBE": 0.72}}, "top_above_the_free_molecule_eV": {"covered": {"rev-vdW-DF2": -0.6, "r²SCAN+rVV10": -0.8, "optB88-vdW": -0.51, "RPBE": 0.54, "range": "1.34 eV, 219% of their mean size (0.29 eV without RPBE)", "signs": "differ, but only by RPBE's"}, "clean": {"rev-vdW-DF2": -1.04, "r²SCAN+rVV10": -1.26, "optB88-vdW": -0.93, "RPBE": -0.02}}, "top_above_the_products_eV": {"covered": {"rev-vdW-DF2": 1.02, "r²SCAN+rVV10": 1.15, "optB88-vdW": 1.02, "RPBE": 0.93, "range": "0.22 eV, 21% of their mean size (0.13 eV without RPBE)"}, "clean": {"rev-vdW-DF2": 1.02, "r²SCAN+rVV10": 1.14, "optB88-vdW": 1.01, "RPBE": 0.96}}, "reaction_energy_eV": {"covered": {"rev-vdW-DF2": -0.22, "r²SCAN+rVV10": -0.36, "optB88-vdW": -0.14, "RPBE": 0.11, "range": "0.47 eV, 227% of their mean size (0.22 eV without RPBE)", "signs": "differ, but only by RPBE's"}, "clean": {"rev-vdW-DF2": -0.33, "r²SCAN+rVV10": -0.4, "optB88-vdW": -0.3, "RPBE": -0.24}}, "rise_of_the_top_from_the_clean_face_eV": {"rev-vdW-DF2": 0.44, "r²SCAN+rVV10": 0.46, "optB88-vdW": 0.43, "RPBE": 0.56, "range": "0.13 eV, 28% of their mean size (0.03 eV without RPBE)", "signs": "agree"}, "rates": {"about": "By transition-state theory, at kT/h over the highest in free energy of the top and the two sides, with no tunnelling, diffusion or count of equivalent paths. Where two fragments meet, a constant is per site, and is to be multiplied by both coverages. The adsorbate's atoms vibrate harmonically on a rigid slab, with imaginary modes and those under 50 cm⁻¹ raised to that, which understates the entropy of what is loosely bound. They leave out the layer's own vibrations and the entropy of its arrangements.", "°C": [200, 300, 400], "forward": {"rev-vdW-DF2_zero_point_change_to_the_top_eV": -0.19, "rev-vdW-DF2_prefactor_over_the_top_at_300_°C_per_s": "4.5e+11", "log10_rate_constant_per_s": {"rev-vdW-DF2": [5.2, 6.3, 7.1], "r²SCAN+rVV10": [5.2, 6.3, 7.2], "optB88-vdW": [4.3, 5.6, 6.5], "RPBE": [2.5, 4.1, 5.3], "range": [2.7, 2.2, 1.9], "range_without_RPBE": [0.9, 0.7, 0.7]}}, "backward": {"rev-vdW-DF2_zero_point_change_to_the_top_eV": -0.07, "rev-vdW-DF2_prefactor_over_the_top_at_300_°C_per_s": "1.0e+13", "log10_rate_constant_per_s": {"rev-vdW-DF2": [2.9, 4.7, 6.0], "r²SCAN+rVV10": [1.5, 3.5, 5.0], "optB88-vdW": [2.9, 4.7, 6.0], "RPBE": [3.8, 5.4, 6.6], "range": [2.3, 1.9, 1.6], "range_without_RPBE": [1.4, 1.2, 1.0]}}, "from_the_gas": {"about": "Of an ideal gas that is trapped at every collision, and then either leaves or takes this step, on 15 sites a nm². It assumes a free way to where the path begins, which may be a ready hole in the layer, so the real chance may be orders of magnitude lower.", "collisions_per_site_and_s_at_10_Pa": [14000.0, 13000.0, 12000.0], "log10_chance_per_collision_if_the_way_in_is_free": {"rev-vdW-DF2": [0.0, 0.0, -0.1], "r²SCAN+rVV10": [0.0, 0.0, 0.0], "optB88-vdW": [0.0, -0.1, -0.3], "RPBE": [-9.4, -8.5, -7.9], "range": [9.4, 8.5, 7.9], "range_without_RPBE": [0.0, 0.1, 0.3]}}}, "in_rev-vdW-DF2": {"apart": {"N2H4*": "N to 1 Ir", "H*": "H to 1 Ir", "NH2NH*": "N to 2 Ir; N to 1 Ir"}, "along_the_path": {"before": {"eV_against_the_top_on_the_structures_mesh": -0.55, "parting_N4–H6_Å": 1.03, "bonded": "N to 1 Ir (×2)"}, "top": {"eV_against_the_top_on_the_structures_mesh": 0.0, "parting_N4–H6_Å": 1.42, "bonded": "N to 1 Ir (×2); H to 1 Ir"}, "after": {"eV_against_the_top_on_the_structures_mesh": -0.65, "parting_N4–H6_Å": 2.81, "bonded": "N to 1 Ir (×2); H to 1 Ir"}}, "at_the_top": {"bonds_to_the_slab_Å": {"N1–Ir(s)": [2.14], "N4–Ir(s)": [2.11], "H6–Ir(s)": [1.77]}, "own_bonds_Å": {"N1–H2": 1.03, "N1–H3": 1.03, "N1–N4": 1.45, "N4–H5": 1.03}, "bader_charge_e": 0.01, "bader_charges_e": {"N1": -0.66, "H2": 0.39, "H3": 0.38, "N4": -0.63, "H5": 0.35, "H6": 0.19}, "work_function_eV": {"the_layer_alone": 4.04, "with_it": 3.61}, "wavenumbers_cm-1": "1122i 169 217 321 384 493 619 676 878 952 1043 1164 1188 1270 1522 3248 3270 3344", "to_the_nearest_spectators_Å": ["H6–H(l) 2.31", "H5–H(l) 3.61", "H2–H(l) 3.71"], "structure_Å": "N1 0.00 0.00 1.90; H2 0.80 0.56 2.23; H3 -0.83 0.16 2.49; N4 0.33 -1.41 1.85; H5 0.89 -1.69 2.67; H6 -0.93 -1.89 1.39; Ir(s) -0.37 0.53 -0.14; Ir(s) 1.00 -1.84 -0.11; Ir(s) -1.77 -1.87 -0.17; H(l) -1.98 -3.62 2.49; H(l) 3.94 -3.61 2.48; H(l) 4.33 1.70 2.41"}}, "notes": ["Some of the clean face's values are from a cell of another width."], "doubts": ["The barrier to getting through the layer from the gas has no estimate here, and may be what limits this step."], "run_times": ["a search for a fragment's layers with the learned potential PET-MAD (230 atoms): 4,885 s on 16 vCPUs (AMD EPYC).", "anneals by molecular dynamics, and relaxations with a learned potential, and not DFT (180 atoms): 146 s on one shared H100.", "relaxations with a learned potential, and not DFT (180 atoms): 1 s on one shared H100.", "rev-vdW-DF2 relaxation of a slab in our DFT code, 4 runs (180 atoms): 257 to 403 s each on 16 vCPUs (AMD EPYC, Intel Xeon).", "a run of our DFT code that needed more memory, 3 runs (180 to 186 atoms): 338 to 566 s each on 16 vCPUs (AMD EPYC, Intel Xeon).", "rev-vdW-DF2 single point on a slab in our DFT code, with a search for lower electronic states, 3 runs (180 to 186 atoms): 884 to 2,101 s each on 32 vCPUs (AMD EPYC, Intel Xeon).", "a search for a fragment's poses with the learned potential PET-MAD (156 atoms): 227 s on 16 vCPUs (AMD EPYC).", "a search for a step's saddles with the learned potential PET-MAD, 2 runs (156 to 186 atoms): 801 to 2,841 s each on 16 vCPUs (AMD EPYC).", "a search for a fragment's poses among spectators with the learned potential PET-MAD (186 atoms): 1,112 s on 16 vCPUs (Intel Xeon).", "rev-vdW-DF2 search for a saddle and its ends in our DFT code, with the learned potential PET-MAD choosing the steps (186 atoms): 3,107 s on 16 vCPUs (AMD EPYC).", "r²SCAN+rVV10 single point on a slab in our DFT code, with a search for lower electronic states, 2 runs (180 to 186 atoms): 890 to 1,218 s each on 16 vCPUs (Intel Xeon).", "optB88-vdW single point on a slab in our DFT code, with a search for lower electronic states, 2 runs (180 to 186 atoms): 444 to 552 s each on 16 vCPUs (Intel Xeon).", "RPBE single point on a slab in our DFT code, with a search for lower electronic states, 2 runs (180 to 186 atoms): 241 to 559 s each on 16 vCPUs (Intel Xeon).", "rev-vdW-DF2 single point on a slab in our DFT code, with a search for lower electronic states (180 atoms): 213 s on 16 vCPUs (Intel Xeon).", "rev-vdW-DF2 force constants of an adsorbate by finite differences in our DFT code (186 atoms): 4,299 s on 16 vCPUs (Intel Xeon)."]}